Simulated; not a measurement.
{"formula": "Pd6CuIn5", "space_group": "Immm", "property": "electric field gradients and quadrupole couplings", "method": {"name": "r²SCAN", "program": "our DFT code", "known_error": "In our tests on 74 crystals, 83 quadrupole couplings of various elements lay typically 10% from the measured ones, and within 25% four times in five, though small ones can be far off."}, "notes": ["The gradients are for atoms at rest. Vzz is the tensor's principal value of largest size. A coupling is the size of eQVzz/h, for the isotope's tabulated quadrupole moment Q (Stone, IAEA, INDC(NDS)-0833, 2021). A site's number counts its element's sites in the structure's order.", "Spin–orbit coupling is left out, which can move the gradients at and beside In. In our tests it moved some heavy elements' by next to nothing, and Bi's in Bi₂Se₃ by over half."], "caution": "Some of these results are doubtful; see the notes after them.", "structure": {"cell": {"a": 4.551, "b": 6.454, "c": 13.678}, "sites": [["Pd", "4g", 0, 0.2479, 0], ["Pd", "8l", 0, 0.2533, 0.3367], ["Cu", "2b", 0, 0.5, 0.5], ["In", "2c", 0.5, 0.5, 0], ["In", "4i", 0, 0, 0.162], ["In", "4j", 0.5, 0, 0.3321]], "relaxed_in": "r²SCAN", "starting_structure": "a calculated one from the Alexandria database"}, "values": {"sites": {"Pd1": {"Vzz_1e21_V_per_m2": -1.66, "asymmetry": 0.49, "isotope": "105Pd", "quadrupole_coupling_size_MHz": 26.5, "highest_NQR_line_MHz": 7.62}, "Pd2": {"Vzz_1e21_V_per_m2": -1.48, "asymmetry": 0.06, "isotope": "105Pd", "quadrupole_coupling_size_MHz": 23.6, "highest_NQR_line_MHz": 7.09}, "Cu": {"Vzz_1e21_V_per_m2": 0.35, "asymmetry": 0.18, "Vzz_axis": "along a", "isotope": "63Cu", "quadrupole_coupling_size_MHz": 1.84, "highest_NQR_line_MHz": 0.927}, "In1": {"Vzz_1e21_V_per_m2": -2.68, "asymmetry": 0.32, "isotope": "115In", "quadrupole_coupling_size_MHz": 50.1, "highest_NQR_line_MHz": 8.28}, "In2": {"Vzz_1e21_V_per_m2": -1.97, "asymmetry": 0.03, "isotope": "115In", "quadrupole_coupling_size_MHz": 36.7, "highest_NQR_line_MHz": 6.12}, "In3": {"Vzz_1e21_V_per_m2": 0.43, "asymmetry": 0.13, "isotope": "115In", "quadrupole_coupling_size_MHz": 7.98, "highest_NQR_line_MHz": 1.33}}}, "ground_state": {"method": "r²SCAN", "program": "our DFT code", "energy_above_hull_meV_per_atom": 24, "magnetic_order": "none"}, "notes_on_the_results": {"notes": ["At Cu, a coarser mesh of k-points changes the gradient by 13%.", "By Löwdin's projections, Cu's d orbitals hold 9.80 electrons, and dxy + dx²−y² − (dxz + dyz)/2 − dz² is 0.00, with z along the axis of Vzz. These counts move charge from anions to cations, so they compare only between sites with like neighbours, and to about 0.03 electron. A positive imbalance makes Vzz more positive, but uneven p orbitals, which aren't counted, often outweigh it.", "The gradient at Pd1 and Pd2 is what is left of large parts that cancel. In our repeats of gradients over 0.3 × 10²¹ V/m² that passed our other checks, our DFT code's and VASP's sizes differed by over a quarter at 3 of 36 sites of Pd and 12 of 55 of Pt.", "At Pd1, Pd2, In1, In2 and In3, a coarser mesh of k-points may change the gradient by up to a quarter, or by 0.04 × 10²¹ V/m² where it is small."]}, "run_times": {"this_property": ["Our DFT code, r²SCAN single point with electric field gradients, 2 runs (12 atoms): 12 s (480 k-points) and 20 s (960 k-points) on 16 vCPUs (AMD EPYC).", "Our DFT code, r²SCAN single point (12 atoms, 480 k-points): 18 s on 16 vCPUs (AMD EPYC).", "Together these used 13 vCPU-minutes."]}}